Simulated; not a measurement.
{"formula": "MgTi2V", "space_group": "P4/mmm", "property": "magnetocrystalline anisotropy and orbital moments", "method": {"name": "r²SCAN with spin–orbit coupling, in the projected form, by second variation, summed by tetrahedra", "program": "dft", "known_error": "On 20 ferromagnetic metals in our tests, given their measured structures and orders, it had the measured easy direction for 16 and the anisotropy constant within a factor of two for 10, but another order can reverse its sign. r²SCAN has no unique form for spins that can tilt. On 60 random magnets with small cells, in the DFT code but with smearing, older PAW data and coarser k-meshes, the spin–orbit part in its multicollinear form, which we trust less, differed from the projected form's by a median of 21%, and had the other sign for 6. In the projected form, second variation came within 10% of self-consistent runs for 56 of the 58 of those that had both."}, "notes": ["The anisotropy is for 0 K, and includes the dipolar energy. We haven't tested the orbital moments against measurements.", "The remaining notes are on the crystal's structure and ground state.", "r²SCAN can give a metal moments that are too large, or that the real one lacks, and can choose the wrong order."], "caution": "Some of these results are doubtful; see the notes after them.", "structure": {"cell": {"a": 3.16, "c": 7.132}, "sites": [["Mg", "1a", 0, 0, 0], ["Ti", "2h", 0.5, 0.5, 0.2893], ["V", "1b", 0, 0, 0.5]], "relaxed_in": "r²SCAN", "starting_structure": "a calculated one from the Alexandria database"}, "values": {"anisotropy_constant_MJ_per_m3": -0.049, "anisotropy_energy_meV_per_magnetic_atom": -0.022, "easy_plane_at_right_angles_to": "c", "direction_is_clear_of_the_k_point_error": true, "spin_magnetisation_T": 0.19, "orbital_moments_μB": {"spins along c": {"Ti": -0.003, "V": -0.022}, "spins along a": {"Ti": -0.004, "V": -0.019}}}, "ground_state": {"method": "r²SCAN", "program": "dft", "energy_above_hull_meV_per_atom": 79, "magnetic_order": "ferromagnetic"}, "notes_on_the_results": {"notes": ["Spin–orbit coupling is added to the collinear state by second variation. In r²SCAN the spin moments within atomic spheres are Mg −0.03, Ti −0.28, V 1.71 μB.", "The spins lie in the plane at right angles to c. Along c they cost 0.0218 meV per magnetic atom more, so K = −0.049 MJ/m³, to within about 0.002 from the k-points and how they are summed.", "In meV per magnetic atom, the energy along a less that along c is made of +0.0047 from spin–orbit coupling in second variation with smearing, −0.0013 from removing the smearing and −0.0251 from the dipolar fields between the atoms (without a sample's shape). Half the change in each element's spin–orbit energy is Mg −0.0006, Ti +0.0112, V −0.0058. That splits what two elements cause together equally between them, and would add up to the first part if second order were exact.", "Orbital moments are means over a site's atoms, projected on orthogonalised (Löwdin) atomic orbitals, in second variation, and positive where parallel to the atom's spin.", "The anisotropy field 2|K|/M would be 0.64 T, but no field, magnetic hardness or energy product is given as a value where μ₀M is under 0.2 T.", "The elements' parts nearly cancel, so second variation may be far off a self-consistent result.", "The dipolar part is summed over the spin density of the run without spin–orbit coupling. It leaves out each atom's field on itself, taking an atom to be all the points that lie nearest to it. With touching spheres as the atoms, it would be −0.0238 meV per magnetic atom, in place of −0.0251.", "In its projected form, r²SCAN sees the spin density only along the direction that is being tested, so a tilt of the spins away from that direction has no exchange field.", "The finest k-mesh has 4,608 points. The directions' energies are summed on it by tetrahedra, which have no smearing but converge more slowly with the k-mesh. The density, the spin and orbital moments and the elements' shares have a Gaussian smearing of 0.1 eV. The PAW data and the cutoff, of 429 eV, are the defaults of the DFT code."]}, "run_times": {"this_property": ["r²SCAN single point (4 atoms, 576 k-points, spin-polarised): 14 s on 4 vCPUs (Intel Xeon).", "NumPy and SciPy, dipolar sum over the spin density: 2 s on 4 vCPUs (Intel Xeon).", "r²SCAN single point with force-theorem magnetic anisotropy, continued from the converged state (4 atoms, 576 k-points, 4,608-point k-mesh for the non-self-consistent bands, spin-polarised): 63 s on 4 vCPUs (Intel Xeon).", "Together these used 5.3 vCPU-minutes."]}}